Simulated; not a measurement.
{"material": "amorphous SiO₂/largely crystalline HfO₂ with an oxide layer of V, at 10.9×10¹⁴ cations/cm²", "family": "thinner and thicker dipole layers between amorphous silica and largely crystalline hafnia", "design": {"dopant": "V", "codopant": null, "share": 50, "cations": 12}, "added_cations_1e14_per_cm2": {"V": 10.88}, "method": "Learned potentials made this structure. NEP89 quenched the two films, and PET-MAD relaxed them, and then, with every mass set to 25 u, melted the middle of the stack at 5000 K, held it at 3200 K for 4.5 ps, cooled it to 1400 K in 9 ps and then to 100 K, and relaxed it. r²SCAN at 500 eV (PAW, Γ point, dipole correction) then relaxed it for up to 12 steps, towards 0.12 eV/Å. Atoms tagged 0 stayed where the potentials put them, and those tagged 2 moved as one body. The undoped stacks' and crystalline oxides' values were calculated beforehand in the DFT code, with the same PAW files. A threshold shift is the vacuum step of a blank, which is the same stack with a layer of HfO₂, less this stack's. Each film's order is measured by the strongest Bragg peak of its outermost 12 cations, which is 1 in a perfect crystal. With only that many atoms, even a glass has a sizeable peak by chance. They are mostly atoms that are held during the melt, so either film can be less ordered nearer the layer. A cell counts only if a chain of bonds to oxygen joins the silica to the hafnia. By our own rule, a bond is within 1.25 times the sum of two covalent radii, or 3.1 Å for Ag, Cd, Hg, Tl, Pb, Bi and Po. This test wasn't applied to the blank's cells, or to those of the check against measurements. The blank's layer has as many cations as this one. What HSE06 adds to the blank is taken from a blank with eight.", "check_against_measurements": "At this dose the method failed its check. With La, Al and Y, mean shifts from the blank were 0.37 V off, where predicting no shift gives 0.29, though the three came out in the measured order. From the stack with no layer, which wasn't the check's zero, they were 0.20 V off. The measured values were interpolated or scaled from other doses, and the other elements and quantities are unchecked at this one. No measured shift was compared for V.", "limits": "There is no silicon channel, gate metal or fixed charge, and the layer was put at the interface by hand. The potentials have no explicit long-range electrostatics. PET-MAD's energies favour large dipoles more than r²SCAN's do, so it probably exaggerates differences between layers. The slab's free faces can set its gap. The melt's height is fixed by an assumed volume for each oxide, which the added thickness mostly repeats.", "zero_of_the_shifts": "The blank only adds HfO₂ to HfO₂, which should shift nothing, yet its vacuum step lies 0.41 ± 0.05 V from that of the stack with no layer, for an unknown cause. So the zero of these shifts is unsure by about that much, and those from the blank were mostly more negative than the measured ones.", "threshold_shift_of_all_cells_V": {"mean": -0.652, "standard_error": 0.079, "cells": 111, "mean_from_the_stack_with_no_layer": -0.259}, "left_out_of_the_mean_because": "the gap was under 0.2 eV", "r2SCAN": {"vacuum_step_hafnia_less_silica_eV": -2.696, "slab_gap_eV": 0.024, "highest_filled_state_shares": {"Si": 0.04, "O": 0.96, "Hf": 0.0, "V": 0.0}, "lowest_empty_state_shares": {"Si": 0.0, "O": 0.25, "Hf": 0.02, "V": 0.73}, "threshold_shift_V": 0.844, "largest_force_left_eV_per_angstrom": 0.117, "dopants": {"V": {"effective_coordination_number": 3.71, "oxygen_bond_angstrom": 1.718, "share_of_its_oxygens_on_Si": 0.17, "share_of_its_oxygens_on_Hf": 0.44}}, "strongest_Bragg_peak_of_the_outermost": {"Hf": 1.0, "Si": 0.47}, "fewest_bonds_to_cut_to_part_the_films": 5, "Si_O_Si_bridges": 43, "oxygens_on_one_Si": 10, "O_O_bonds": 0}, "structure_from_the_learned_potentials": {"cell_angstrom": [10.5, 10.5, 32.0], "elements": "Si O O O O O O Si O Si O O Si O Si Si O O O O O O O Si O Si Si Si O Si O O Si O Si O O O Si Si O O O O O O Si Si O O O O O O Si Si O O O O O Si Si O O O O Si O Si O Si Hf O O Hf O O Hf Hf Hf O O Hf O O Hf O O O O O O Hf Hf O O Hf O O O O O O O O Hf O O Hf O O Hf Hf O O Hf O O O O O O Hf O Hf O O O Hf O O O Hf Hf Hf Hf O O O O O Hf Hf O O O O O O O O O V O V V O O O V O O O V V O V O O V O O V O O O O V O V O O O V O", "tags": "111010101010111010011001010101100011111010010110000111001101001101000001211112221112221121212212111211121112221221221211222121111212212121212222111111111111111111111111111111111111111111", "positions_angstrom": [[0.262, 7.802, 15.731], [9.215, 10.456, 13.111], [4.377, 5.919, 21.084], [4.388, 4.452, 6.262], [9.824, 8.386, 14.574], [7.135, 4.186, 6.195], [4.51, 4.104, 11.025], [8.097, 5.47, 6.571], [7.93, 6.82, 16.473], [2.338, 1.19, 6.007], [6.213, 1.391, 9.977], [5.652, 2.505, 7.64], [5.495, 8.037, 9.839], [7.054, 7.877, 10.185], [8.521, 0.576, 11.781], [0.326, 8.301, 8.632], [10.143, 1.146, 16.022], [5.387, 7.601, 8.24], [7.51, 8.94, 7.173], [6.92, 0.53, 12.195], [2.306, 5.496, 10.933], [2.685, 3.723, 7.974], [7.8, 0.941, 7.764], [9.887, 2.932, 10.249], [9.202, 10.196, 5.618], [5.624, 0.463, 11.194], [0.176, 9.542, 5.949], [1.408, 4.446, 11.788], [9.549, 5.746, 5.87], [3.712, 2.677, 11.239], [8.587, 10.063, 10.521], [5.148, 8.707, 5.978], [6.307, 1.23, 8.411], [0.181, 9.492, 7.563], [8.684, 9.005, 13.607], [4.464, 6.465, 15.383], [9.551, 7.894, 9.595], [4.613, 6.866, 10.553], [7.517, 4.659, 9.259], [5.132, 10.328, 6.234], [7.313, 9.215, 17.462], [1.743, 5.409, 6.034], [5.978, 4.854, 8.476], [9.378, 1.871, 11.378], [0.517, 6.892, 7.841], [3.364, 2.003, 9.806], [3.897, 5.622, 11.244], [0.481, 6.482, 6.267], [0.49, 7.967, 5.482], [2.345, 2.781, 5.549], [3.814, 0.568, 5.689], [5.162, 9.532, 10.511], [1.543, 8.683, 9.596], [10.453, 4.206, 11.131], [2.765, 4.144, 6.404], [6.256, 7.944, 6.909], [8.446, 3.295, 9.53], [10.014, 8.37, 17.167], [8.501, 5.274, 8.146], [4.511, 1.44, 11.926], [6.557, 0.323, 5.572], [7.849, 10.387, 6.502], [8.406, 8.027, 17.436], [8.609, 8.072, 12.249], [1.267, 0.123, 5.377], [0.719, 2.509, 9.396], [5.297, 0.058, 7.86], [2.272, 2.344, 8.72], [1.971, 1.234, 7.59], [5.749, 4.013, 7.086], [7.004, 6.656, 6.291], [8.482, 8.45, 10.635], [9.984, 2.176, 26.188], [3.856, 0.55, 19.526], [7.188, 4.019, 23.034], [0.516, 5.554, 22.518], [5.128, 1.172, 15.015], [3.586, 3.925, 26.614], [2.144, 7.424, 25.093], [4.734, 5.674, 26.181], [3.212, 4.16, 21.25], [4.742, 0.054, 22.109], [3.339, 8.687, 20.865], [9.982, 5.676, 26.196], [5.984, 5.674, 24.596], [6.026, 0.423, 26.562], [0.976, 2.084, 22.466], [1.971, 3.933, 22.986], [8.834, 7.427, 26.623], [3.989, 5.866, 12.872], [8.838, 0.432, 26.622], [9.949, 3.775, 22.528], [8.835, 3.924, 26.618], [4.733, 9.171, 26.186], [8.521, 7.413, 21.012], [0.734, 9.169, 24.611], [8.272, 4.188, 17.282], [8.284, 3.86, 21.38], [6.427, 8.012, 20.704], [0.777, 3.927, 26.561], [7.222, 7.347, 22.984], [4.65, 7.572, 22.837], [9.328, 0.005, 19.156], [3.262, 9.172, 24.799], [6.561, 10.37, 19.838], [6.96, 2.288, 21.081], [3.405, 7.907, 16.911], [8.513, 2.177, 24.799], [0.778, 0.426, 26.561], [7.399, 7.426, 25.089], [0.458, 3.422, 17.871], [3.586, 7.424, 26.613], [9.985, 9.175, 26.198], [5.907, 5.746, 22.47], [8.512, 9.178, 24.812], [3.258, 5.674, 24.797], [0.644, 9.636, 18.922], [0.74, 2.175, 24.605], [1.307, 3.12, 20.542], [7.04, 0.51, 22.986], [0.732, 5.679, 24.609], [3.265, 2.173, 24.804], [6.027, 3.931, 26.561], [5.566, 1.971, 22.53], [3.586, 0.422, 26.617], [0.342, 9.324, 22.301], [1.91, 7.636, 22.902], [4.363, 3.238, 16.878], [1.502, 10.449, 20.639], [7.4, 0.427, 25.094], [9.862, 7.149, 22.542], [8.511, 5.677, 24.808], [6.026, 7.42, 26.557], [6.267, 9.158, 22.456], [7.397, 3.927, 25.089], [8.336, 0.628, 20.662], [4.733, 2.174, 26.193], [4.176, 3.736, 14.305], [5.987, 2.18, 24.611], [3.276, 5.902, 17.637], [0.776, 7.426, 26.571], [5.987, 9.17, 24.604], [2.148, 3.924, 25.088], [2.149, 0.423, 25.09], [6.446, 6.164, 13.344], [2.301, 3.077, 11.969], [4.959, 8.41, 18.453], [2.195, 8.629, 18.237], [5.904, 5.273, 18.102], [4.79, 3.905, 22.489], [1.818, 8.118, 15.68], [6.882, 3.63, 12.737], [1.995, 5.841, 21.196], [0.018, 3.603, 19.49], [1.296, 0.876, 17.916], [0.844, 1.925, 16.663], [4.312, 4.622, 17.966], [8.984, 5.07, 13.59], [7.277, 9.204, 14.438], [9.231, 2.562, 19.971], [5.59, 9.863, 14.641], [4.816, 9.514, 13.313], [8.172, 7.591, 18.994], [3.293, 2.013, 21.661], [5.014, 5.474, 14.22], [3.296, 7.321, 21.754], [1.797, 0.298, 23.021], [3.265, 0.306, 20.946], [1.182, 5.098, 13.274], [10.499, 8.413, 20.495], [7.176, 5.218, 16.78], [8.393, 9.311, 21.719], [0.121, 6.172, 15.738], [10.462, 4.936, 14.501], [9.898, 5.073, 20.231], [0.186, 3.526, 15.24], [9.938, 0.798, 22.073], [6.396, 4.634, 15.398], [7.526, 5.046, 12.522], [4.699, 9.114, 15.889], [6.433, 8.85, 19.042], [7.4, 5.595, 21.029], [3.861, 3.83, 19.374], [2.383, 1.934, 15.556], [4.014, 2.427, 15.362], [7.487, 5.32, 10.753]]}, "structure_after_r2SCAN": {"cell_angstrom": [10.5, 10.5, 32.0], "elements": "Si O O O O O O Si O Si O O Si O Si Si O O O O O O O Si O Si Si Si O Si O O Si O Si O O O Si Si O O O O O O Si Si O O O O O O Si Si O O O O O Si Si O O O O Si O Si O Si Hf O O Hf O O Hf Hf Hf O O Hf O O Hf O O O O O O Hf Hf O O Hf O O O O O O O O Hf O O Hf O O Hf Hf O O Hf O O O O O O Hf O Hf O O O Hf O O O Hf Hf Hf Hf O O O O O Hf Hf O O O O O O O O O V O V V O O O V O O O V V O V O O V O O V O O O O V O V O O O V O", "tags": "111010101010111010011001010101100011111010010110000111001101001101000001211112221112221121212212111211121112221221221211222121111212212121212222111111111111111111111111111111111111111111", "positions_angstrom": [[0.409, 7.569, 15.634], [9.266, 10.322, 13.073], [4.577, 5.546, 21.022], [4.388, 4.452, 6.262], [9.986, 8.198, 14.484], [7.135, 4.186, 6.195], [4.523, 4.019, 11.002], [8.097, 5.47, 6.571], [8.081, 6.495, 16.406], [2.338, 1.19, 6.007], [6.237, 1.357, 9.985], [5.652, 2.505, 7.64], [5.495, 7.976, 9.842], [7.04, 7.768, 10.216], [8.536, 0.47, 11.771], [0.326, 8.301, 8.632], [10.308, 0.817, 15.911], [5.387, 7.601, 8.24], [7.51, 8.94, 7.173], [6.938, 0.45, 12.205], [2.314, 5.409, 10.926], [2.685, 3.723, 7.974], [7.8, 0.941, 7.764], [9.878, 2.863, 10.232], [9.202, 10.196, 5.618], [5.656, 0.404, 11.18], [0.176, 9.542, 5.949], [1.42, 4.342, 11.759], [9.549, 5.746, 5.87], [3.731, 2.589, 11.214], [8.555, 9.955, 10.52], [5.148, 8.707, 5.978], [6.307, 1.23, 8.411], [0.181, 9.492, 7.563], [8.816, 8.84, 13.557], [4.578, 6.169, 15.371], [9.528, 7.828, 9.539], [4.607, 6.797, 10.549], [7.528, 4.624, 9.239], [5.132, 10.328, 6.234], [7.459, 8.873, 17.413], [1.743, 5.409, 6.034], [5.978, 4.854, 8.476], [9.368, 1.774, 11.337], [0.517, 6.892, 7.841], [3.385, 1.953, 9.771], [3.91, 5.536, 11.223], [0.481, 6.482, 6.267], [0.49, 7.967, 5.482], [2.345, 2.781, 5.549], [3.814, 0.568, 5.689], [5.187, 9.476, 10.512], [1.498, 8.697, 9.623], [10.437, 4.118, 11.155], [2.765, 4.144, 6.404], [6.256, 7.944, 6.909], [8.455, 3.253, 9.497], [10.159, 8.106, 17.078], [8.501, 5.274, 8.146], [4.522, 1.353, 11.912], [6.557, 0.323, 5.572], [7.849, 10.387, 6.502], [8.571, 7.701, 17.356], [8.688, 7.923, 12.207], [1.267, 0.123, 5.377], [0.734, 2.489, 9.404], [5.297, 0.058, 7.86], [2.272, 2.344, 8.72], [1.971, 1.234, 7.59], [5.749, 4.013, 7.086], [7.004, 6.656, 6.291], [8.484, 8.338, 10.61], [10.158, 1.8, 26.119], [4.048, 0.172, 19.448], [7.378, 3.647, 22.97], [0.715, 5.18, 22.433], [5.291, 0.91, 14.961], [3.76, 3.548, 26.546], [2.318, 7.047, 25.024], [4.909, 5.297, 26.112], [3.417, 3.779, 21.172], [4.939, -0.328, 22.04], [3.498, 8.313, 20.807], [10.157, 5.299, 26.128], [6.158, 5.298, 24.527], [6.2, 0.046, 26.494], [1.174, 1.708, 22.381], [2.16, 3.558, 22.915], [9.009, 7.05, 26.555], [4.033, 5.728, 12.862], [9.012, 0.056, 26.554], [10.14, 3.397, 22.477], [9.01, 3.548, 26.55], [4.907, 8.794, 26.118], [8.714, 7.052, 20.926], [0.908, 8.792, 24.543], [8.465, 3.803, 17.071], [8.479, 3.493, 21.325], [6.616, 7.617, 20.632], [0.952, 3.55, 26.492], [7.408, 6.981, 22.918], [4.842, 7.2, 22.769], [9.488, -0.344, 19.086], [3.436, 8.796, 24.73], [6.734, 9.99, 19.813], [7.146, 1.93, 21.023], [3.565, 7.595, 16.841], [8.688, 1.8, 24.73], [0.952, 0.049, 26.492], [7.574, 7.049, 25.021], [0.656, 3.128, 17.816], [3.76, 7.047, 26.545], [10.159, 8.798, 26.13], [6.1, 5.374, 22.398], [8.687, 8.801, 24.743], [3.432, 5.297, 24.729], [0.833, 9.338, 18.839], [0.915, 1.798, 24.537], [1.505, 2.747, 20.479], [7.226, 0.14, 22.918], [0.906, 5.302, 24.541], [3.439, 1.796, 24.736], [6.201, 3.554, 26.493], [5.745, 1.596, 22.457], [3.761, 0.045, 26.549], [0.525, 8.968, 22.206], [2.097, 7.232, 22.842], [4.481, 2.952, 16.777], [1.678, 10.12, 20.573], [7.575, 0.05, 25.026], [10.053, 6.764, 22.447], [8.686, 5.3, 24.74], [6.2, 7.044, 26.488], [6.458, 8.79, 22.378], [7.572, 3.55, 25.021], [8.517, 0.277, 20.591], [4.907, 1.797, 26.125], [4.296, 3.486, 14.21], [6.161, 1.804, 24.542], [3.483, 5.597, 17.633], [0.951, 7.049, 26.502], [6.161, 8.793, 24.536], [2.322, 3.547, 25.02], [2.324, 0.046, 25.022], [6.531, 5.914, 13.315], [2.313, 2.979, 11.931], [5.129, 8.039, 18.407], [2.36, 8.316, 18.171], [6.124, 4.884, 18.026], [4.989, 3.53, 22.42], [1.975, 7.844, 15.61], [6.94, 3.417, 12.62], [2.203, 5.469, 21.121], [0.216, 3.264, 19.428], [1.442, 0.596, 17.836], [0.988, 1.628, 16.549], [4.509, 4.295, 17.908], [9.042, 4.764, 13.652], [7.427, 8.997, 14.429], [9.419, 2.214, 19.898], [5.73, 9.612, 14.618], [4.955, 9.258, 13.297], [8.356, 7.252, 18.914], [3.507, 1.637, 21.596], [5.083, 5.213, 14.152], [3.483, 6.94, 21.689], [1.985, -0.074, 22.954], [3.465, -0.081, 20.874], [1.222, 4.941, 13.27], [10.694, 8.08, 20.414], [7.353, 4.866, 16.66], [8.578, 8.947, 21.636], [0.217, 5.945, 15.688], [10.544, 4.669, 14.504], [10.104, 4.731, 20.209], [0.362, 3.254, 15.236], [10.127, 0.429, 21.992], [6.508, 4.333, 15.314], [7.623, 4.827, 12.491], [4.851, 8.84, 15.868], [6.603, 8.486, 18.987], [7.6, 5.226, 20.973], [4.065, 3.467, 19.308], [2.531, 1.608, 15.471], [4.143, 2.149, 15.261], [7.531, 5.24, 10.76]]}, "notes_on_the_results": {"note": "This is one small cell. Its step scatters from cell to cell by 0.6 to 1.2 V, depending on the layer, so only the mean of many is a prediction. A state's shares are as the DFT code divides it among the atoms, and another division would give other shares. In 27 of the 111 cells in the mean, cutting 3 bonds or fewer would part the two films. The other 84 have a mean shift of −0.61 ± 0.08 V."}, "run_times": ["melt and quench of 2 cells with the learned potential PET-MAD, 64 runs (186 atoms): 2,496 to 8,073 s each on 4 vCPUs (AMD EPYC, Intel Xeon).", "r²SCAN relaxation, 127 runs (186 atoms): 136 to 1,476 s each on 16 vCPUs (AMD EPYC, Intel Xeon).", "HSE06 single point, 4 runs (186 atoms): 783 to 1,793 s each on 16 vCPUs (AMD EPYC, Intel Xeon)."]}